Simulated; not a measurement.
{"formula": "CdGa2I6", "space_group": "R3", "property": "refractive index and optical absorption", "method": {"name": "r²SCAN+rVV10 by independent particles, moved to HSE06's gap, without excitons, local fields, phonons or spin–orbit coupling", "program": "dft", "known_error": "In our tests on 54 crystals with direct gaps over 1.2 eV, it missed the refractive index measured below the gap by 3% on average, while Abbe numbers were about a quarter too high, and absorption near the edge was often only half the measured."}, "notes": ["Local fields would lower the index and the absorption most for light polarised perpendicular to its layers. In our tests on four layered semiconductors, that index less the one within the layers was 0.2 to 0.6 too high, so a large birefringence may be half the real one, and a small one many times too small or of the wrong sign. If p, d or f levels of I form a band edge, spin–orbit coupling mixes them, which can brighten a weak or forbidden transition, though not one that parity forbids.", "The onsets share the error of HSE06's gap. In our tests on 31 oxides and halides of Zn, Cd, Ga, In, Ge, Sn or Sb, HSE06's gap was nearly always narrower than the measured one, by 0.55 eV on average.", "Coordinates of k are in the reciprocal axes of the conventional cell.", "The remaining notes are on the crystal's structure and ground state.", "The gap of a halide in r²SCAN+rVV10 is typically 25 to 35% too narrow, by our tests."], "caution": "Some of these results are doubtful; see the notes after them.", "values": {"refractive_index_at_long_wavelengths": 2.26, "electronic_permittivity": 5.1, "refractive_index_at_589_nm": 2.41, "refractive_index_at_589_nm_by_polarisation": {"across c": 2.44, "along c": 2.34}, "birefringence_at_long_wavelengths": 0.105, "birefringence_at_589_nm": 0.098, "abbe_number": null, "onset_of_direct_absorption_at_1_per_μm_eV": 3.09, "onset_above_band_gap_eV": 0.57, "onset_of_direct_absorption_at_10_per_μm_eV": 3.11, "direct_absorption_at_589_nm_per_μm": 0, "efficiency_of_an_ideal_solar_cell_0.5_μm_thick_by_direct_absorption_percent": 2.8}, "structure": {"cell": {"a": 7.231, "c": 22.468}, "sites": [["Cd", "3a", 0, 0, 0], ["Ga", "3a", 0, 0, 0.2802], ["Ga", "3a", 0, 0, 0.3852], ["I", "9b", -0.0042, 0.6781, 0.9115], ["I", "9b", -0.0021, 0.3189, 0.0884]], "relaxed_in": "r²SCAN+rVV10", "starting_structure": "a guess, made by putting other elements into another crystal's structure, and relaxing or resizing it with learned potentials"}, "ground_state": {"method": "r²SCAN+rVV10", "program": "dft", "energy_above_hull_meV_per_atom": 0, "magnetic_order": "none"}, "notes_on_the_results": {"notes": ["Every transition is moved up by 0.50 eV, which makes the least direct gap 3.09 eV, as in HSE06. The band gap in HSE06 is 2.52 eV, and without phonons nothing is absorbed between the two.", "The transition across r²SCAN+rVV10's least direct gap, at a point near k = (0.58, −0.31, 1.27), is weak: its Kane energy 2|p|²/m is 0.74 eV, as a mean over polarisations (0.30 across c and 1.6 along c). The first transition at that point whose mean Kane energy is 1 eV or more lies 1.13 eV higher. But absorption is strong just above that gap, so the transition across the least direct gap doesn't describe the edge.", "Up to 10 eV, the mean ε₂, smoothed by 0.1 eV, has peaks of 4.3 at 4.2 eV, 6.4 at 5.3 eV and 7.7 at 7.6 eV.", "The mean index rises by 0.1467 from 656 to 486 nm, for an Abbe number of 9.6, which doesn't count, since with phonons the crystal would absorb some of that light across its indirect gap.", "Sunlight (AM1.5G) offers 6.0 mA/cm² above the band gap of 2.52 eV, of which a film 500 nm thick on a mirror, with no reflection at its front, absorbs 1.4 by direct transitions. With only the radiative loss of a perfect absorber with that gap, a film's efficiency would be 2.8%. With so indirect a gap a real film also absorbs with a phonon's help, as silicon does, and could be far more efficient.", "Spin–orbit coupling, which is left out, narrows the least direct gap by 0.21 eV, and may move the onsets by as much."]}, "run_times": {"this_property": ["HSE06 single point with band energies (9 atoms, 25 k-points, bands at 6 k-points): 25 s on 16 vCPUs (AMD EPYC).", "r²SCAN+rVV10 single point with independent-particle optics (9 atoms, 4×4×4 k-mesh, 132 bands, k·p interpolation between the k-points): 91 s on 4 vCPUs (Intel Xeon).", "r²SCAN+rVV10 single point with independent-particle optics (9 atoms, 4×4×4 k-mesh, 1 k-point for the optics, 23 empty bands): 82 s on 4 vCPUs (Intel Xeon).", "Together these used 18 vCPU-minutes."]}}